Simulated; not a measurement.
{"formula": "ZnIn2VO6", "space_group": "P1", "property": "lattice thermal conductivity", "of": {"temperature_K": 600}, "method": {"name": "the phonons' Boltzmann equation with three-phonon, four-phonon and isotope scattering but none by spins, and wave-like tunnelling between branches, on forces from r²SCAN+U", "program": "The DFT code, phono3py 4.13 and FourPhonon 1.3, with our own scripts for the force constants", "known_error": "In our test of r²SCAN near 300 K on 7 crystals with such strongly damped phonons, it was typically a factor of 1.4 from the measured value, and mostly too low. None of those was a metal or a magnet, or held hydrogen."}, "notes": ["The crystal is taken as perfectly ordered, and any mixing of its elements on one kind of site, as in a solid solution, would usually lower the conductivity, and greatly if their masses differ widely.", "The conductivity is a mean over directions, for the perfect lattice as it is at 0 K, whether or not that survives to this temperature.", "The force constants were fitted to the forces in 296 randomly displaced supercells, with Born charges found by perturbation theory with PBEsol+U, on the crystal as relaxed in that, with a U of 2.4 eV on V.", "The forces are those of the ferromagnetic state that was calculated, at 0 K. Heat that the spins carry is left out, and so is their scattering of phonons. That scattering would lower the lattice's part, above all where the spins are disordered. In our test at 300 K, MnF₂, MnO and MnTe, and NiO and Fe₂O₃ with a U, came out at 0.7 to 1.4 times their measured conductivities, but Cr₂O₃ at 3.4 times.", "The strongest bonds set the cubic forces' share, which says little of a loosely held atom.", "The carriers' medians are weighted by the heat that each mode carries, and that of the free path needn't be the product of the other two. These medians follow whichever modes still carry the heat, so more scattering can raise them.", "Branches are counted from the lowest at each wavevector.", "The phonons' mesh has 891 wavevectors, and a listed mode's share of the heat is that of all its equivalent wavevectors together. The modes nearest Γ also stand for the longer waves that the mesh misses, so their shares, and those of the lowest frequencies, depend on the mesh.", "Tunnelling between branches is in the conductivity, and is left out of the shares of the heat and of the medians.", "An element's sites are numbered in the order in which the structure lists them.", "The heat capacity and the diffusivity too are the vibrations' alone.", "Wavevectors q are in the reciprocal axes of the conventional cell.", "The remaining notes are on the crystal's structure and ground state.", "r²SCAN+U can choose the wrong magnetic order, or give one to a crystal that really has none.", "A U can give moments to a compound with one d electron that really has none, as it does the metal SrVO₃, and VO₂, whose ions really pair."], "caution": "Some of these results are doubtful; see the notes after them.", "structure": {"cell": {"a": 5.214, "b": 5.319, "c": 5.572, "alpha": 117.06, "beta": 91.66, "gamma": 118.38}, "sites": [["Zn", "1a", 0, 0, 0], ["In", "1a", 0.2211, 0.4751, 0.6859], ["In", "1a", 0.7086, 0.4615, 0.1906], ["V", "1a", 0.51, 0.0433, 0.5572], ["O", "1a", 0.1424, 0.6129, 0.3916], ["O", "1a", 0.3074, 0.2309, 0.8511], ["O", "1a", 0.3768, 0.2051, 0.3535], ["O", "1a", 0.6232, 0.9632, 0.8582], ["O", "1a", 0.7528, 0.9523, 0.3745], ["O", "1a", 0.8749, 0.5299, 0.8453]], "relaxed_in": "r²SCAN+U (U = 1 eV on V)", "starting_structure": "a calculated one from the Alexandria database"}, "values": {"conductivity_W_per_m_K": 2.9, "conductivity_by_axis_W_per_m_K": {"a": 3.0, "b": 3.0, "c": 2.9}, "principal_conductivities_W_per_m_K": [2.8, 2.8, 3.2], "isotopically_pure_conductivity_W_per_m_K": 2.9, "conductivity_in_100_nm_grains_W_per_m_K": 2.3, "conductivity_by_axis_within_one_100_nm_grain_W_per_m_K": {"a": 2.4, "b": 2.4, "c": 2.3}, "frequency_below_which_heat_is_carried_in_100_nm_grains_cm-1": {"50%": 65, "90%": 198}, "percent_of_heat_by_the_lowest_three_branches_in_100_nm_grains": 78, "lattice_thermal_diffusivity_mm2_per_s": 0.87, "isochoric_heat_capacity_MJ_per_m3_K": 3.36, "heat_carriers": {"median_free_path_nm": 22, "median_speed_km_per_s": 3.0, "median_lifetime_ps": 6.3, "percent_of_heat_capacity_that_carries_half_the_heat": 0.43}, "frequency_below_which_heat_is_carried_cm-1": {"50%": 52, "90%": 155}, "percent_of_heat_by_frequency_cm-1": {"0 to 50": 44, "50 to 100": 37, "100 to 150": 8, "150 to 200": 3, "200 to 250": 2, "250 to 300": 1, "over 300": 5}, "percent_of_heat_by_branch": {"1": 25, "2": 38, "3": 20, "4": 2, "5": 2, "6": 2, "7 to 30": 11}, "modes_that_carry_the_most_heat": [{"branch": 3, "at": "q = (0, 0, 1/9)", "equivalent_wavevectors": 2, "frequency_cm-1": 45, "speed_km_per_s": 5.7, "lifetime_ps": 14, "percent_of_heat": 2.9}, {"branch": 2, "at": "q = (1/11, 0, −1/9)", "equivalent_wavevectors": 2, "frequency_cm-1": 30, "speed_km_per_s": 3.4, "lifetime_ps": 34, "percent_of_heat": 2.4}, {"branch": 2, "at": "q = (0, 1/9, 0)", "equivalent_wavevectors": 2, "frequency_cm-1": 34, "speed_km_per_s": 3.4, "lifetime_ps": 35, "percent_of_heat": 2.3}, {"branch": 2, "at": "q = (1/11, −1/9, 1/9)", "equivalent_wavevectors": 2, "frequency_cm-1": 33, "speed_km_per_s": 3.5, "lifetime_ps": 32, "percent_of_heat": 2.3}, {"branch": 3, "at": "q = (1/11, −1/9, 0)", "equivalent_wavevectors": 2, "frequency_cm-1": 52, "speed_km_per_s": 6.3, "lifetime_ps": 7.6, "percent_of_heat": 2.0}, {"branch": 3, "at": "q = (1/11, 0, 0)", "equivalent_wavevectors": 2, "frequency_cm-1": 47, "speed_km_per_s": 6.5, "lifetime_ps": 7.9, "percent_of_heat": 1.9}, {"branch": 1, "at": "q = (1/11, −1/9, 1/9)", "equivalent_wavevectors": 2, "frequency_cm-1": 31, "speed_km_per_s": 3.4, "lifetime_ps": 28, "percent_of_heat": 1.9}, {"branch": 1, "at": "q = (0, 1/9, 0)", "equivalent_wavevectors": 2, "frequency_cm-1": 29, "speed_km_per_s": 3.3, "lifetime_ps": 30, "percent_of_heat": 1.9}], "heat_capacity_weighted_anharmonic_linewidth_percent_of_frequency": 5.7, "cubic_forces_at_classical_thermal_displacements_percent_of_harmonic": 23, "four_phonon_percent_of_heat_carrying_phonons_scattering": 14, "tunnelling_percent_of_conductivity": 20}, "ground_state": {"method": "r²SCAN+U", "program": "dft", "energy_above_hull_meV_per_atom": 57, "magnetic_order": "ferromagnetic"}, "notes_on_the_results": {"notes": ["The direction of the lowest principal value lies 40° from c.", "The conductivity would be 13% higher without four-phonon scattering, and unchanged in the relaxation-time approximation.", "Our own correction for the longest sound waves, which phono3py's mesh samples poorly, gives 13% of the conductivity.", "The grains' walls are taken to scatter every phonon. The conductivity in grains includes 0.58 W/(m K) of tunnelling, which was calculated again with the walls' scattering added to the modes' widths. The values by axis within one grain include tunnelling.", "Tunnelling isn't calculated again for the mean values without four-phonon scattering and with one isotope of each element, but is held at 0.58 W/(m K).", "By the fitted force constants, the lowest optical mode at Γ is 108 cm⁻¹, with 57% of its kinetic energy on Zn, 24% on In (17% on In2) and 14% on O; and the lowest mode of the waves that double the cell, at q = (1/2, 0, 0), is 73 cm⁻¹, with 54% of its kinetic energy on Zn and 34% on In (25% on In1). A mode can be low because its atoms are heavy, so these shares needn't show which atom is held most loosely.", "At 600 K its phonons are strongly damped. Heat then also shifts their frequencies, which is left out, and can change the value by a third or more.", "A separate calculation of its harmonic spectrum, by frozen waves, found no imaginary mode at its own wavevectors."]}, "run_times": {"this_property": ["Drawing of randomly displaced supercells: 2 s on 4 vCPUs (Intel Xeon).", "r²SCAN+U single point, 286 runs (spin-polarised): from 9 s (30 atoms, 16 k-points) to 78 s (50 atoms, 12 k-points) on 16 vCPUs, summing to 1.8 h.", "r²SCAN+U single point, 14 runs (30 atoms, 12 k-points, spin-polarised): 34 to 52 s each on 4 vCPUs (Intel Xeon), summing to 11 min.", "PBEsol+U single point, 4 runs (10 atoms, spin-polarised): from 11 s (48 k-points, light settings) to 24 s (100 k-points) on 4 vCPUs (Intel Xeon), summing to 68 s.", "PBEsol+U single point (10 atoms, 7×7×7 k-mesh, spin-polarised): 20 s on 16 vCPUs (AMD EPYC).", "PBEsol+U search for the lowest filling of the orbitals, 2 runs (10 atoms, 3×3×3 k-mesh, spin-polarised, light settings): 10 to 22 s each on 4 vCPUs (Intel Xeon).", "PBEsol+U relaxation (10 atoms, 100 k-points, spin-polarised, 7 steps): 17 s on 16 vCPUs (AMD EPYC).", "PBEsol+U single point with band energies, 3 runs (10 atoms, 7×7×7 k-mesh, spin-polarised): from 17 s (bands at 23 k-points) to 26 s (bands at 263 k-points) on 16 vCPUs (AMD EPYC), summing to 60 s.", "PBEsol+U DFPT permittivity and Born charges with their ground state (10 atoms, 6×6×6 k-mesh, further k-points of its own for the field's response, spin-polarised): 91 s on 16 vCPUs (AMD EPYC).", "phono3py and FourPhonon, phonon Boltzmann transport with three-phonon scattering and randomly sampled four-phonon processes, after a fit of force constants to given forces (10 atoms, 891 three-phonon q-points): 21 min on 16 vCPUs (AMD EPYC).", "Together these used 36 vCPU-hours."]}}